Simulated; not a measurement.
{"formula": "ZnSiSb2", "space_group": "I-42d", "property": "point defect", "of": {"defect": "Al on Si's site"}, "method": {"name": "r²SCAN+rVV10 supercell at one k-point, searched from several starting structures in PBEsol, corrected for its size, and set against HSE06's band edges", "program": "VASP 6.6.1, with our DFT code for the band edges and the permittivity, and pydefect 0.10.1 for the correction", "known_error": "Twenty-four acceptors' levels were 0.26 eV from measured ones on average, and mostly too deep; formation energies were 0.5 eV off for Schottky and Frenkel pairs, nearly all in halides, and a like calculation of neutral oxygen vacancies was 0.8 eV off."}, "notes": ["Charges from +1 to −1 were calculated, in a supercell of 48 atoms whose images lie 11.2 Å apart. There, at one mean-value k-point, away from Γ, VASP relaxed eight defect structures with PBEsol, and then, with r²SCAN+rVV10, the best at each charge that the defect held. A relaxation stops, often at its first step in the second functional, once it is predicted to gain under 4 meV more in the first or 8 meV in the second, and that gain is counted. One that runs out of steps may have up to 50 meV left. The size correction (after Kumagai and Oba) uses a static permittivity of 14.8 to 15.1 by axis.", "Only the nearest neighbours are listed, so longer bonds may be left out.", "The remaining notes are on the crystal's structure and ground state.", "Without spin–orbit coupling, a narrow gap in r²SCAN+rVV10 of a compound of Sb, Te, Hg or Tl can be too wide as well as too narrow.", "With spin–orbit coupling a gap in r²SCAN+rVV10 is usually too narrow, so it needn't be nearer the real one than the gap without."], "caution": "Some of these results are doubtful; see the notes after them.", "structure": {"cell": {"a": 6.038, "c": 11.898}, "sites": [["Zn", "4a", 0, 0, 0], ["Si", "4b", 0, 0, 0.5], ["Sb", "8d", 0.2541, 0.25, 0.125]], "relaxed_in": "r²SCAN+rVV10", "starting_structure": "a calculated one from the Alexandria database"}, "values": {"host_band_gap_eV": 1.18, "stable_charges": [0, -1], "transition_levels": [{"charges": "0/-1", "above_valence_band_eV": 0.01, "below_conduction_band_eV": 1.16, "kind": "shallow acceptor"}], "formation_energy_with_fermi_level_at_valence_band_top_eV": {"0": 0.2, "-1": 0.21}, "formation_energy_with_fermi_level_in_mid_gap_eV": -0.37, "growth_for_these_energies": {"favours_the_defect": "most", "chemical_potentials_from_elements_at_0_K_eV": {"Al": -0.42, "Si": 0.0}, "in_equilibrium_with": ["the phases into which the crystal would decompose, in its place", "elemental Si", "solid ZnSb₂ (structure by analogy)", "solid AlSb from the Materials Project", "solid ZnSb from the Materials Project"]}}, "ground_state": {"method": "r²SCAN+rVV10", "program": "our DFT code", "energy_above_hull_meV_per_atom": 40, "magnetic_order": "none"}, "notes_on_the_results": {"notes": ["Aligned by the mean electrostatic potential, HSE06's valence-band top lies 0.19 eV below r²SCAN+rVV10's, and its conduction-band bottom 0.16 eV above r²SCAN+rVV10's, whose gap is 0.83 eV with the supercell's settings. These values leave out spin–orbit coupling, which narrows the ground state's gap by 0.19 eV. Unless it is said below, a deep level stays put while those edges move, so its depth changes by that edge's shift.", "The level (0/−1) is shallow: no deeper state of its hole was found by a search that began in PBEsol, and a hydrogen-like model with a calculated band mass of 0.22 free-electron masses binds it by roughly 0.014 eV.", "At a charge of −1, it has 4 Sb at 2.63 Å, where Si had 4 Sb at 2.59 Å.", "These energies put the crystal 40 meV per atom above its competing phases of other formulas, so it is taken as level with them, which narrows the chemical potentials' range or fixes them.", "With the Fermi level less than 0.96 eV below the conduction-band bottom its energy is below zero, so it would form until it had pushed the Fermi level back."]}, "run_times": {"this_property": ["Our DFT code, r²SCAN single point, 2 runs (8 atoms): 7 s (75 k-points) and 12 s (200 k-points) on 4 vCPUs (AMD EPYC).", "Our DFT code, r²SCAN single point with band energies, 2 runs (8 atoms, 5×5×5 k-mesh): 12 s (bands at 24 k-points) and 17 s (bands at 70 k-points) on 4 vCPUs (AMD EPYC).", "Our DFT code, HSE06 single point with band energies (8 atoms, 75 k-points, bands at 5 k-points): 73 s on 16 vCPUs (Intel Xeon).", "Our DFT code, r²SCAN single point with band energies (8 atoms, 5×5×5 k-mesh, bands at 4 k-points): 13 s on 4 vCPUs (Intel Xeon).", "Our DFT code, r²SCAN DFPT Γ-point phonons, permittivity and Born charges with their ground state (8 atoms, 5×5×5 k-mesh, 9×9×9 k-mesh for the density and further k-points of its own for the field's response): 2.8 min on 16 vCPUs (Intel Xeon).", "pydefect, finite-size charge corrections, 7 runs: 2 to 3 s each on 4 vCPUs (AMD EPYC), summing to 15 s.", "Its runs, timed or not, include those on the perfect crystal, and any on an element, but not those behind its hull of competing phases."]}}